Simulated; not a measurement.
{"formula": "C17H17ClO4", "space_group": "P-1", "property": "electric field gradients and quadrupole couplings", "method": {"name": "r²SCAN+rVV10", "program": "dft", "known_error": "In our tests on 74 crystals, 83 quadrupole couplings of various elements lay typically 10% from the measured ones, and within 25% four times in five, though small ones can be far off."}, "notes": ["The gradients are for atoms at rest. Vzz is the tensor's principal value of largest size. A coupling is the size of eQVzz/h, for the isotope's tabulated quadrupole moment Q (Stone, IAEA, INDC(NDS)-0833, 2021). A site's number counts its element's sites in the structure's order.", "Our tests had no ²H. Where water or a CH₃, NH₃ or NH₄ group turns, a measured coupling is an average, and can be far smaller.", "The remaining notes are on the crystal's structure and ground state.", "In a crystal of molecules, the gap in r²SCAN+rVV10 was typically 35 to 45% narrower than by G₀W₀ in our tests."], "caution": "Some of these results are doubtful; see the notes after them.", "structure": {"cell": {"a": 6.717, "b": 8.732, "c": 12.561, "alpha": 91.7, "beta": 100.66, "gamma": 96.01}, "sites": [["C", "2i", 0.0159, 0.1178, 0.3546], ["C", "2i", 0.0129, 0.8265, 0.0495], ["C", "2i", 0.0271, 0.7125, 0.9725], ["C", "2i", 0.0175, -0.0009, 0.275], ["C", "2i", 0.085, 0.4995, 0.8133], ["C", "2i", 0.1504, 0.901, 0.5839], ["C", "2i", 0.1714, 0.2447, 0.3708], ["C", "2i", 0.1807, 0.3737, 0.4535], ["C", "2i", 0.1701, 0.0032, 0.2118], ["C", "2i", 0.1744, 0.8723, 0.135], ["C", "2i", 0.2043, 0.6397, 0.9819], ["C", "2i", 0.3147, 0.2467, 0.3037], ["C", "2i", 0.318, 0.1305, 0.2242], ["C", "2i", 0.3127, 0.8134, 0.4468], ["C", "2i", 0.3484, 0.7945, 0.1445], ["C", "2i", 0.3643, 0.6789, 0.0699], ["C", "2i", 0.4714, 0.1502, 0.1517], ["H", "2i", 0.0424, 0.4312, 0.4374], ["H", "2i", 0.0633, 0.5429, 0.1683], ["H", "2i", 0.072, 0.6036, 0.7673], ["H", "2i", 0.0999, 0.3194, 0.0936], ["H", "2i", 0.1253, 0.1174, 0.9584], ["H", "2i", 0.1371, 0.4096, 0.7671], ["H", "2i", 0.1909, 0.3307, 0.5348], ["H", "2i", 0.2173, 0.1053, 0.6903], ["H", "2i", 0.3109, 0.4582, 0.453], ["H", "2i", 0.3415, 0.9314, 0.4238], ["H", "2i", 0.2663, 0.7348, 0.3756], ["H", "2i", 0.3735, 0.8549, 0.8035], ["H", "2i", 0.4408, 0.0624, 0.0859], ["H", "2i", 0.4713, 0.264, 0.118], ["H", "2i", 0.4491, 0.7816, 0.4987], ["H", "2i", 0.4745, 0.8272, 0.2113], ["H", "2i", 0.4997, 0.6195, 0.0772], ["O", "2i", 0.1221, 0.1243, 0.7407], ["O", "2i", 0.1443, 0.7971, 0.5038], ["O", "2i", 0.2352, 0.5304, 0.9096], ["O", "2i", 0.2904, 0.0081, 0.6038], ["Cl", "2i", 0.5047, 0.4034, 0.3148]], "relaxed_in": "r²SCAN+rVV10", "starting_structure": "a measured one from the Crystallography Open Database"}, "values": {"sites": {"C1": {"Vzz_1e21_V_per_m2": -0.66, "asymmetry": 0.48}, "C2": {"Vzz_1e21_V_per_m2": 2.94, "asymmetry": 0.05}, "C3": {"Vzz_1e21_V_per_m2": 1.94, "asymmetry": 0.21}, "C4": {"Vzz_1e21_V_per_m2": -3.28, "asymmetry": 0.34}, "C5": {"Vzz_1e21_V_per_m2": 4.51, "asymmetry": 0.08}, "C6": {"Vzz_1e21_V_per_m2": -3.06, "asymmetry": 0.97}, "C7": {"Vzz_1e21_V_per_m2": 2.64, "asymmetry": 0.13}, "C8": {"Vzz_1e21_V_per_m2": 1.2, "asymmetry": 0.77}, "C9": {"Vzz_1e21_V_per_m2": 1.47, "asymmetry": 0.33}, "C10": {"Vzz_1e21_V_per_m2": 1.65, "asymmetry": 0.86}, "C11": {"Vzz_1e21_V_per_m2": -3.57, "asymmetry": 0.11}, "C12": {"Vzz_1e21_V_per_m2": 3.72, "asymmetry": 0.56}, "C13": {"Vzz_1e21_V_per_m2": 3.03, "asymmetry": 0.18}, "C14": {"Vzz_1e21_V_per_m2": 5.29, "asymmetry": 0.06}, "C15": {"Vzz_1e21_V_per_m2": 2.76, "asymmetry": 0.19}, "C16": {"Vzz_1e21_V_per_m2": 2.29, "asymmetry": 0.25}, "C17": {"Vzz_1e21_V_per_m2": 1.05, "asymmetry": 0.76}, "H1": {"Vzz_1e21_V_per_m2": 2.81, "asymmetry": 0.04, "isotope": "2H", "quadrupole_coupling_size_MHz": 0.194, "highest_NQR_line_MHz": 0.148}, "H2": {"Vzz_1e21_V_per_m2": 2.66, "asymmetry": 0.08, "isotope": "2H", "quadrupole_coupling_size_MHz": 0.184, "highest_NQR_line_MHz": 0.142}, "H3": {"Vzz_1e21_V_per_m2": 2.69, "asymmetry": 0.09, "isotope": "2H", "quadrupole_coupling_size_MHz": 0.186, "highest_NQR_line_MHz": 0.144}, "H4": {"Vzz_1e21_V_per_m2": 2.94, "asymmetry": 0.09, "isotope": "2H", "quadrupole_coupling_size_MHz": 0.203, "highest_NQR_line_MHz": 0.157}, "H5": {"Vzz_1e21_V_per_m2": 2.89, "asymmetry": 0.07, "isotope": "2H", "quadrupole_coupling_size_MHz": 0.2, "highest_NQR_line_MHz": 0.153}, "H6": {"Vzz_1e21_V_per_m2": 2.78, "asymmetry": 0.1, "isotope": "2H", "quadrupole_coupling_size_MHz": 0.192, "highest_NQR_line_MHz": 0.149}, "H7": {"Vzz_1e21_V_per_m2": 2.81, "asymmetry": 0.04, "isotope": "2H", "quadrupole_coupling_size_MHz": 0.195, "highest_NQR_line_MHz": 0.148}, "H8": {"Vzz_1e21_V_per_m2": 2.54, "asymmetry": 0.22, "isotope": "2H", "quadrupole_coupling_size_MHz": 0.176, "highest_NQR_line_MHz": 0.141}, "H9": {"Vzz_1e21_V_per_m2": 2.83, "asymmetry": 0.04, "isotope": "2H", "quadrupole_coupling_size_MHz": 0.196, "highest_NQR_line_MHz": 0.149}, "H10": {"Vzz_1e21_V_per_m2": 2.76, "asymmetry": 0.09, "isotope": "2H", "quadrupole_coupling_size_MHz": 0.191, "highest_NQR_line_MHz": 0.147}, "H11": {"Vzz_1e21_V_per_m2": 2.78, "asymmetry": 0.09, "isotope": "2H", "quadrupole_coupling_size_MHz": 0.192, "highest_NQR_line_MHz": 0.148}, "H12": {"Vzz_1e21_V_per_m2": 2.79, "asymmetry": 0.03, "isotope": "2H", "quadrupole_coupling_size_MHz": 0.193, "highest_NQR_line_MHz": 0.146}, "H13": {"Vzz_1e21_V_per_m2": 2.83, "asymmetry": 0.03, "isotope": "2H", "quadrupole_coupling_size_MHz": 0.196, "highest_NQR_line_MHz": 0.148}, "H14": {"Vzz_1e21_V_per_m2": 2.75, "asymmetry": 0.04, "isotope": "2H", "quadrupole_coupling_size_MHz": 0.19, "highest_NQR_line_MHz": 0.145}, "H15": {"Vzz_1e21_V_per_m2": 2.77, "asymmetry": 0.09, "isotope": "2H", "quadrupole_coupling_size_MHz": 0.191, "highest_NQR_line_MHz": 0.148}, "H16": {"Vzz_1e21_V_per_m2": 2.92, "asymmetry": 0.06, "isotope": "2H", "quadrupole_coupling_size_MHz": 0.202, "highest_NQR_line_MHz": 0.154}, "H17": {"Vzz_1e21_V_per_m2": 2.78, "asymmetry": 0.07, "isotope": "2H", "quadrupole_coupling_size_MHz": 0.192, "highest_NQR_line_MHz": 0.148}, "O1": {"Vzz_1e21_V_per_m2": 13.6, "asymmetry": 0.43, "isotope": "17O", "quadrupole_coupling_size_MHz": 8.42, "highest_NQR_line_MHz": 2.44}, "O2": {"Vzz_1e21_V_per_m2": 15.9, "asymmetry": 0.26, "isotope": "17O", "quadrupole_coupling_size_MHz": 9.83, "highest_NQR_line_MHz": 2.91}, "O3": {"Vzz_1e21_V_per_m2": 17.3, "asymmetry": 0.72, "isotope": "17O", "quadrupole_coupling_size_MHz": 10.7, "highest_NQR_line_MHz": 2.98}, "O4": {"Vzz_1e21_V_per_m2": -12.9, "asymmetry": 0.4, "isotope": "17O", "quadrupole_coupling_size_MHz": 7.96, "highest_NQR_line_MHz": 2.32}, "Cl": {"Vzz_1e21_V_per_m2": 34.8, "asymmetry": 0.17, "Vzz_axis": "towards a neighbouring C", "isotope": "35Cl", "quadrupole_coupling_size_MHz": 68.8, "highest_NQR_line_MHz": 34.6}}}, "ground_state": {"method": "r²SCAN+rVV10", "program": "dft", "energy_above_hull_meV_per_atom": 198, "magnetic_order": "none"}, "notes_on_the_results": {"notes": ["By Löwdin's projections, Cl's p orbital along the axis of Vzz holds 1.29 electrons, and the two across it 1.94 each on average. These counts move charge from anions to cations, so they compare only between sites with like neighbours, and to about 0.03 electron. In our tests such counts followed large changes of a gradient, but not always those of about 10%.", "Where the asymmetry is near 1, Vzz's sign and axis say little.", "The remaining notes are on the crystal's structure and ground state.", "Its volume ends 6% smaller and its cell's b ends 9% shorter than in the measured structure from which it began. The calculation leaves out thermal and zero-point expansion."]}, "run_times": {"this_property": ["r²SCAN+rVV10 single point with electric field gradients (78 atoms, 72 k-points): 18 s on 16 vCPUs (AMD EPYC).", "r²SCAN+rVV10 single point (78 atoms, 72 k-points): 50 s on 16 vCPUs (AMD EPYC).", "Together these used 18 vCPU-minutes."]}}